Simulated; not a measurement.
{"formula": "K4ICl3", "space_group": "Cmmm", "property": "refractive index and optical absorption", "method": {"name": "r²SCAN+rVV10 by independent particles, moved to HSE06's gap, without excitons, local fields, phonons or spin–orbit coupling", "program": "dft", "known_error": "In our tests on 54 crystals with direct gaps over 1.2 eV, it missed the refractive index measured below the gap by 3% on average, while Abbe numbers were about a quarter too high, and absorption near the edge was often only half the measured."}, "notes": ["If p, d or f levels of I form a band edge, spin–orbit coupling mixes them, which can brighten a weak or forbidden transition, though not one that parity forbids, and can shrink the spread between polarisations.", "The onsets rest on HSE06's gap, which is too narrow in such halides, and leave out excitons, which lower a real edge and so take back part of that error. In our tests on five, that gap lay from 1.5 eV under the measured edge of absorption to 0.3 above it.", "The remaining notes are on the crystal's structure and ground state.", "The gap of a halide in r²SCAN+rVV10 is typically 25 to 35% too narrow, by our tests.", "With spin–orbit coupling a gap in r²SCAN+rVV10 is usually too narrow, so it needn't be nearer the real one than the gap without."], "caution": "Some of these results are doubtful; see the notes after them.", "values": {"refractive_index_at_long_wavelengths": 1.6, "electronic_permittivity": 2.57, "refractive_index_at_589_nm": 1.63, "refractive_index_at_589_nm_by_polarisation": {"along a": 1.63, "along b": 1.62, "along c": 1.63}, "birefringence_at_long_wavelengths": 0.003, "birefringence_at_589_nm": 0.003, "abbe_number": 39, "onset_of_direct_absorption_at_1_per_μm_eV": 5.59, "onset_above_band_gap_eV": 0.36, "onset_of_direct_absorption_at_10_per_μm_eV": 6.64, "direct_absorption_at_589_nm_per_μm": 0, "efficiency_of_an_ideal_solar_cell_0.5_μm_thick_by_direct_absorption_percent": 0.0}, "structure": {"cell": {"a": 9.117, "b": 12.893, "c": 4.556}, "sites": [["K", "4g", 0.2294, 0, 0], ["K", "4j", 0, 0.2402, 0.5], ["I", "2c", 0.5, 0, 0.5], ["Cl", "2d", 0, 0, 0.5], ["Cl", "4e", 0.25, 0.25, 0]], "relaxed_in": "r²SCAN+rVV10", "starting_structure": "a calculated one from the Alexandria database"}, "ground_state": {"method": "r²SCAN+rVV10", "program": "dft", "energy_above_hull_meV_per_atom": 26, "magnetic_order": "none"}, "notes_on_the_results": {"notes": ["Every transition is moved up by 0.58 eV, which makes the least direct gap 5.23 eV, as in HSE06. That is also its band gap.", "The transition across r²SCAN+rVV10's least direct gap, at Γ, is weak: its Kane energy 2|p|²/m is 0.81 eV, as a mean over polarisations (0.00 along a, 0.00 along b and 2.4 along c). The first transition at that point whose mean Kane energy is 1 eV or more lies 0.38 eV higher.", "Direct absorption that is under 1 per μm, but can still matter in a thick piece, begins at the least direct gap of 5.23 eV.", "Some polarisation reaches 1 per μm at 5.28 eV, and at 5.66 eV all of them do, a spread of 0.38 eV. By axis, it is first reached at 5.66 eV along a, 5.60 eV along b and 5.28 eV along c.", "Up to 12 eV, the mean ε₂, smoothed by 0.1 eV, has peaks of 3.6 at 8.0 eV, 4.1 at 9.8 eV and 2.9 at 11.2 eV.", "Spin–orbit coupling, which is left out, narrows the least direct gap by 0.20 eV, and may move the onsets by as much."]}, "run_times": {"this_property": ["HSE06 single point with band energies (8 atoms, 16 k-points, bands at 1 k-point): 8 s on 16 vCPUs (Intel Xeon).", "r²SCAN+rVV10 single point with independent-particle optics (8 atoms, 54 k-points, 84 bands, k·p interpolation between the k-points): 58 s on 4 vCPUs (Intel Xeon).", "r²SCAN+rVV10 single point with independent-particle optics (8 atoms, 54 k-points, 1 k-point for the optics, 26 empty bands): 37 s on 4 vCPUs (Intel Xeon).", "Together these used 8.5 vCPU-minutes."]}}